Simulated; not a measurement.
{"formula": "Sr2Ca2Ga3", "space_group": "C2/m", "property": "orbital make-up of the electronic states", "method": {"name": "r²SCAN, with Löwdin's projections of the states", "program": "our DFT code", "known_error": "In our tests on 61 crystals, our DFT code and VASP agreed within 0.05 eV on a centre and 1 point on a share nine times in ten, but another choice of orbitals often changes a share by 10 to 60% of itself, and typically moves a centre by 0.1 eV, or by 0.3 for an early metal's d and 0.7 for a metal's p."}, "notes": ["Our DFT code projects the states on free atoms' orbitals, made orthogonal by Löwdin's method, and our own script averages over energy, so counts and shares are approximate.", "A shell's centre is the mean energy of the middle 80% of its filled states, over all its element's atoms, and its marks are the means around their 10% and 90% points. Its count includes its share of the bonds, so a formally empty shell has one too.", "Energies are from the Fermi level, and states are counted down to −17 eV. A shell may have gaps between its marks, so its centre is a mean and needn't be a level. Weight in a distant band can pull a mark far out, and the centre too.", "Densities of states are of both spins, and are converged to about 5%, except beside narrow peaks and in dips. Those at the Fermi level are averaged over about 0.1 eV, so beside a steep edge they take in its tail.", "The rest of the states lies in shells that aren't named, such as most elements' outer s, or in no orbital, as between the atoms. Most metals' empty p shells aren't projected on, so their neighbours' counts and shares take in part of that weight.", "The empty d shells of Sr and Ca are projected on for the shares, and not for the counts.", "The d shells of Sr and Ca are wide enough to take in part of the neighbours' states, so their weight at the Fermi level can be too high."], "caution": "The crystal's structure or ground state is in some doubt; see the notes after the results.", "structure": {"cell": {"a": 14.454, "b": 3.933, "c": 8.525, "beta": 117.65}, "sites": [["Sr", "4i", 0.3927, 0, 0.2015], ["Ca", "4i", 0.3324, 0, 0.7113], ["Ga", "2a", 0, 0, 0], ["Ga", "4i", 0.0838, 0, 0.4779]], "relaxed_in": "r²SCAN", "starting_structure": "a calculated one from the Alexandria database"}, "values": {"filled_shells": {"Ga 4s": {"electrons_per_atom": 1.6, "centre_eV": -5.76, "lower_mark_eV": -7.3, "upper_mark_eV": -2.9}, "Ga 4p": {"electrons_per_atom": 2.9, "centre_eV": -1.27, "lower_mark_eV": -3.8, "upper_mark_eV": -0.3}}, "states_at_the_fermi_level_per_eV_per_atom": 0.59, "mean_states_per_eV_per_atom_in_ranges_from_the_fermi_level": {"−1.5 to 0 eV": 0.71, "−0.3 to 0 eV": 0.57, "0 to 0.3 eV": 0.55, "0 to 1.5 eV": 0.66}, "shares_at_the_fermi_level_percent": {"Ga 4p": 43, "Sr 4d": 29, "Ca 3d": 15, "Ga 4s": 3, "the rest": 10}, "states_at_the_fermi_level_per_eV_per_atom_of_its_element": {"Sr 4d": 0.6, "Ca 3d": 0.32, "Ga 4s": 0.035, "Ga 4p": 0.6}}, "ground_state": {"method": "r²SCAN", "program": "our DFT code", "energy_above_hull_meV_per_atom": 82, "magnetic_order": "none"}, "notes_on_the_results": {"notes": ["Within 1.5 eV of the Fermi level the density of states, per eV and atom and averaged over about 0.1 eV, is highest (0.97) at +1.15 eV. Within 1.5 eV of the Fermi level it is lowest (0.48) at +0.40 eV.", "The remaining notes are on the crystal's structure and ground state.", "The crystal's relaxation moved far from the starting structure."]}, "run_times": {"this_property": ["Our DFT code, r²SCAN single point with density of states, 2 runs (7 atoms, 10×10×10 k-mesh, 18×18×18 k-mesh for the density of states): 93 to 98 s each on 16 vCPUs (AMD EPYC).", "Of these, the runs added for the analysis of the shells (methods run: r²SCAN) used 25 vCPU-minutes.", "Of these, the runs added for the analysis of the Fermi level (methods run: r²SCAN) used 26 vCPU-minutes.", "A calculation may also rest on runs that weren't added for it."]}}